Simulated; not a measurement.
{"formula": "Ca3Mn2Si4O14", "space_group": "C2/c", "property": "refractive index and optical absorption", "method": {"name": "r²SCAN+U by independent particles, moved to HSE06's gap, without excitons, local fields, phonons or spin–orbit coupling", "program": "dft", "known_error": "We have no test on magnets, and in our tests on 54 other crystals with direct gaps over 1.2 eV, it missed the refractive index measured below the gap by 3% on average."}, "notes": ["In a magnet one shift for all transitions is crude, and those within an ion's own shell, which colour many such crystals, are missing.", "The onsets share the error of HSE06's gap. In our tests on 44 magnetic insulators of 3d metals, HSE06 missed the measured gap, mostly an edge of absorption, by 0.7 eV on average, and was usually too wide.", "Coordinates of k are in the reciprocal axes of the conventional cell.", "The remaining notes are on the crystal's structure and ground state.", "The measured crystal that matches it was made under high pressure, and may be only metastable at normal pressure.", "In our tests on oxides, the gap in r²SCAN with a U missed measured ones by 0.5 eV on average, and was about as often too wide as too narrow.", "r²SCAN+U can choose the wrong magnetic order, or give one to a crystal that really has none."], "caution": "The crystal's structure or ground state is in some doubt; see the notes after the results.", "values": {"refractive_index_at_long_wavelengths": 1.75, "electronic_permittivity": 3.06, "refractive_index_at_589_nm": 1.78, "refractive_index_at_589_nm_by_polarisation": {"nearly perpendicular to the bc plane": 1.74, "along b": 1.77, "at 6° from c": 1.82}, "birefringence_at_long_wavelengths": 0.065, "birefringence_at_589_nm": 0.075, "abbe_number": 39, "onset_of_direct_absorption_at_1_per_μm_eV": 4.07, "onset_above_band_gap_eV": 0.29, "onset_of_direct_absorption_at_10_per_μm_eV": 4.95, "direct_absorption_at_589_nm_per_μm": 0, "efficiency_of_an_ideal_solar_cell_0.5_μm_thick_by_direct_absorption_percent": 0.1}, "structure": {"cell": {"a": 16.909, "b": 7.645, "c": 10.04, "beta": 123.01}, "sites": [["Ca", "4e", 0, 0.342, 0.25], ["Ca", "8f", 0.1971, 0.0331, 0.459], ["Mn", "4a", 0, 0, 0], ["Mn", "4e", 0, 0.7859, 0.25], ["Si", "8f", 0.1265, 0.3414, 0.6452], ["Si", "8f", 0.1774, 0.2878, 0.1577], ["O", "8f", 0.0519, 0.4045, 0.6873], ["O", "8f", 0.0659, 0.0385, 0.7177], ["O", "8f", 0.0873, 0.2088, 0.4974], ["O", "8f", 0.1028, 0.1608, 0.0175], ["O", "8f", 0.1666, 0.4903, 0.0924], ["O", "8f", 0.1821, 0.289, 0.321], ["O", "8f", 0.2207, 0.2739, 0.8156]], "relaxed_in": "r²SCAN+U (U = 1.7 eV on Mn)", "starting_structure": "a measured one from the Crystallography Open Database"}, "ground_state": {"method": "r²SCAN+U", "program": "dft", "energy_above_hull_meV_per_atom": 7, "magnetic_order": "ferromagnetic", "kind_of_order_is_decided_in_this_method": false}, "notes_on_the_results": {"notes": ["Every transition is moved up by 1.54 eV, which makes the least direct gap 3.79 eV, as in HSE06. That is also its band gap, to within 0.02 eV.", "The transition across r²SCAN+U's least direct gap, at the zone-boundary point k = (1, 0, 0), is forbidden or nearly so: its Kane energy 2|p|²/m is under 0.01 eV. The first transition at that point whose mean Kane energy is 1 eV or more lies 2.31 eV higher.", "Some polarisation reaches 1 per μm at 3.95 eV, and at 4.17 eV all of them do, a spread of 0.22 eV. The first polarisation lies at 12° from c and the last at 52° from a, 83° apart.", "Up to 11 eV, the mean ε₂, smoothed, has peaks of 0.29 at 4.3 eV, 1.1 at 5.0 eV and 1.2 at 6.5 eV.", "The remaining notes are on the crystal's structure and ground state.", "The magnetic order is undecided, since the lowest states are too close to rank with confidence."]}, "run_times": {"this_property": ["HSE06 single point with band energies (46 atoms, 16 k-points, bands at 3 k-points, spin-polarised): 82 s on 32 vCPUs (AMD EPYC).", "r²SCAN+U single point with independent-particle optics, 2 runs (46 atoms, 128 k-points, spin-polarised): 2.6 min (1 k-point for the optics, 112 empty bands) and 46 min (173 empty bands) on 16 vCPUs (AMD EPYC).", "Together these used 14 vCPU-hours."]}}